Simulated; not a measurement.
{"formula": "TaAl2", "space_group": "Pnma", "property": "optical response and colour of a metal", "method": {"name": "r²SCAN", "program": "dft", "known_error": "In our tests on 21 metals, its reflectance near 633 nm missed the measured one by 4 percentage points in the median, but by 19 to 28 in copper, TiN and AuAl₂, and in an earlier test by 38 in VN."}, "notes": ["The spectrum is that of independent particles, without local fields or spin–orbit coupling. The free electrons' damping isn't calculated, but taken as 0.1 eV. The transitions between bands are smeared by 0.1 eV, and their lifetimes, which would smooth peaks and dips, are left out.", "A reflectance is a flat surface's at normal incidence, and the colour is that of its mirror reflection in daylight. They and ε are means over polarisations. The film is free-standing and has that mean ε, and the sunlight is AM1.5G. The sphere is far smaller than the wavelength, and a value for a range is a mean over photon energy.", "The lowest plasmon is taken as the first energy at which ε₁ rises through zero with an ε₂ under 2, or under 5 if that zero is sharp. The strongest peak of energy loss can lie far higher. Over 8 eV ε₁ often grazes zero, so the plasmon can be many eV wide, and another zero could have counted. Its energy hasn't been tested against measurement."], "structure": {"cell": {"a": 5.672, "b": 3.827, "c": 8.848}, "sites": [["Ta", "4c", 0.1213, 0.25, 0.1033], ["Al", "4c", 0.1214, 0.25, 0.431], ["Al", "4c", 0.143, 0.25, 0.7635]], "relaxed_in": "r²SCAN", "starting_structure": "a calculated one from the Alexandria database"}, "values": {"unscreened_plasma_energy_of_free_electrons_eV": 4.05, "least_unscreened_plasma_energy_over_polarisations_eV": 3.48, "polarisation_of_plasmon_and_onset": "along b", "lowest_plasmon_eV": 18.51, "interband_onset_eV": null, "reflectance_percent": {"450 nm": 53, "550 nm": 51, "633 nm": 54, "650 nm": 54}, "permittivity_at_633_nm": {"ε1": 5.2, "ε2": 25}, "interband_ε2": {"0.5 eV": 40, "0.75 eV": 31, "1 eV": 26, "1.25 eV": 25, "1.5 eV": 22, "2 eV": 24, "3 eV": 18, "5 eV": 12}, "colour_CIELAB": {"L*": 77, "a*": 2, "b*": 0, "C*": 2}, "sunlight_absorbed_by_an_opaque_piece_percent": 45, "daylight_through_a_10_nm_film_percent": 21, "width_of_hyperbolic_range_eV": 0.0, "absorption_of_a_small_sphere_in_water_um2_per_um3": {"400 to 700 nm": 12, "700 to 1350 nm": 4.8}, "mean_interband_ε2_from_800_to_2500_nm": 28}, "ground_state": {"method": "r²SCAN", "program": "dft", "energy_above_hull_meV_per_atom": 40, "magnetic_order": "none"}, "notes_on_the_results": {"notes": ["The free electrons' plasma energy is 4.05 eV (4.1 along a, 4.5 along b and 3.5 along c). The plasmon is given for light polarised along b, where the crystal conducts best. That polarisation's ε₁ first rises through zero at 1.45 eV, but with an ε₂ of 20 that is too damped to count as a plasmon. The lowest zero that is sharp, or has little loss, is the plasmon at 18.51 eV.", "For light polarised along b, the ε₂ of the transitions between bands is already over 1 at 0.3 eV, the lowest energy that is looked at, so no onset is given. A clear window, in which it stays under 1 just above the plasmon, is looked for only where the plasmon lies under 5 eV.", "At 633 nm, depending on the polarisation, it reflects 58% along a, 55% along b and 50% along c, a contrast of 7 points by the unrounded values.", "The absorption of a small sphere of it in water has no strong, clear peak between 0.5 and 5 eV, but rises to 43 μm² per μm³ by 5 eV. The sphere's plasmon needs ε₁ near −3.5 and a small ε₂.", "From 0.70 eV to 1.44 eV, ε₁ is negative for one polarisation and positive for another, and that is the widest of several such stretches. But to count as hyperbolic it has to be larger in size than ε₂ in both, and no such range is 0.05 eV wide. Within that stretch it comes nearest at 0.95 eV, where ε is 6.0 + 27i along a, −16 + 36i along b and 11 + 25i along c."]}, "run_times": {"this_property": ["r²SCAN single point with independent-particle optics (12 atoms, 324 k-points, 78 empty bands): 28 min on 4 vCPUs (AMD EPYC)."]}}